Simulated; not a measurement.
{"formula": "GaS", "space_group": "P6_3/mmc", "property": "orbital make-up of the electronic states", "method": {"name": "r²SCAN+rVV10, with Löwdin's projections of the states", "program": "our DFT code", "known_error": "In our tests on 61 crystals, our DFT code and VASP agreed within 0.05 eV on a centre and 1 point on a share nine times in ten, but another choice of orbitals often changes a share by 10 to 60% of itself, and typically moves a centre by 0.1 eV, or by 0.3 for an early metal's d and 0.7 for a metal's p."}, "notes": ["Our DFT code projects the states on free atoms' orbitals, made orthogonal by Löwdin's method, and our own script averages over energy, so counts and shares are approximate.", "A shell's centre is the mean energy of the middle 80% of its filled states, over all its element's atoms, and its marks are the means around their 10% and 90% points. Its count includes its share of the bonds, so a formally empty shell has one too.", "Energies are from the valence-band top, and states are counted down to −17 eV. A shell may have gaps between its marks, so its centre is a mean and needn't be a level. Weight in a distant band can pull a mark far out, and the centre too.", "The shares of the highest filled and the lowest empty state are means over any states that are degenerate with them. Those within 0.3 eV can differ, since a flatter band nearby can outweigh that state.", "The rest of the states lies in shells that aren't named, such as most elements' outer s, or in no orbital, as between the atoms.", "The remaining notes are on the crystal's structure and ground state.", "The gap in r²SCAN+rVV10 is typically 20 to 30% too narrow, by our tests."], "structure": {"cell": {"a": 3.581, "c": 15.507}, "sites": [["Ga", "4e", 0, 0, 0.1714], ["S", "4f", "1/3", "2/3", 0.1024]], "relaxed_in": "r²SCAN+rVV10", "starting_structure": "a calculated one from the Materials Project"}, "values": {"filled_shells": {"Ga 4s": {"electrons_per_atom": 1.0, "centre_eV": -6.98, "lower_mark_eV": -13.2, "upper_mark_eV": -2.6}, "Ga 4p": {"electrons_per_atom": 1.8, "centre_eV": null, "lower_mark_eV": null, "upper_mark_eV": -1.6}, "S 3p": {"electrons_per_atom": 4.5, "centre_eV": -3.46, "lower_mark_eV": -6.7, "upper_mark_eV": -1.6}}, "shares_within_0.3_eV_of_the_valence_band_top_percent": {"S 3p": 73, "Ga 4p": 17, "Ga 4s": 7, "the rest": 3}, "shares_within_0.3_eV_of_the_conduction_band_bottom_percent": {"Ga 4p": 48, "S 3p": 23, "Ga 4s": 9, "the rest": 19}, "shares_of_the_highest_filled_state_percent": {"S 3p": 76, "Ga 4p": 15, "Ga 4s": 6, "the rest": 3}, "shares_of_the_lowest_empty_state_percent": {"Ga 4p": 44, "S 3p": 22, "Ga 4s": 14, "the rest": 20}}, "ground_state": {"method": "r²SCAN+rVV10", "program": "our DFT code", "energy_above_hull_meV_per_atom": 0, "magnetic_order": "none"}, "notes_on_the_results": {"notes": ["Part of Ga 4p lies far down, among the s bands, which pull its lower mark down to −13.6 eV, and can pull its centre too, which comes out at −5.34 eV, so neither is given as a value."]}, "run_times": {"this_property": ["Our DFT code, r²SCAN+rVV10 single point with density of states (8 atoms, 192 k-points, 1,296-point k-mesh for the density of states): 5 s on 16 vCPUs (AMD EPYC)."]}}